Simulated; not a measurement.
{"formula": "KFeAsF6", "space_group": "C2", "property": "magnetic ground state among collinear orders", "method": {"name": "r²SCAN+U (U = 2.5 eV on Fe)", "program": "dft", "known_error": "On oxides and halides with a U in our tests, it told rightly whether a magnet has a net moment or is an antiferromagnet in 158 of 184, missed measured ordered moments by 0.3 μB on average, and gave an order to 10 of 11 that really have none. Its competing phases and elements may have used any of our builds. Put on one zero, their energies agreed within 0.13 meV per atom in nine of ten, but about one magnetic run in fifty ended in another state."}, "notes": ["The moments are spins alone, and a site's is that within a sphere whose radius is about 0.4 of its atom's shortest bond.", "A label such as F3 counts that element's sites, in the structure's order.", "In our tests on five chlorides and bromides, the gap in r²SCAN with a U was up to 1.5 eV too narrow. We have tested no fluoride, whose gap may be several eV too narrow."], "caution": "Some of these results are doubtful; see the notes after them.", "structure": {"cell": {"a": 5.924, "b": 9.185, "c": 5.454, "beta": 90.58}, "sites": [["K", "2a", 0, 0, 0], ["Fe", "2b", 0, 0.3233, 0.5], ["As", "2b", 0, 0.6764, 0.5], ["F", "4c", 0.1066, 0.5307, 0.3073], ["F", "4c", 0.2076, 0.16, 0.323], ["F", "4c", 0.2682, 0.8163, 0.2517]], "relaxed_in": "r²SCAN+U (U = 2.5 eV on Fe)", "starting_structure": "a calculated one from the Alexandria database"}, "values": {"magnetic_order": "ferromagnetic", "kind_of_order_is_decided_in_this_method": false, "net_moment_μB_per_formula_unit": 4.0, "magnetisation_T": 0.31, "site_moments_μB": {"Fe": 3.36, "F3": 0.05}, "list_of_orders": [{"order": "spins opposed in all of the Fe–Fe pairs at 5.46 Å and none at 5.92 Å", "energy_meV_per_magnetic_atom": -0.1}, {"order": "spins opposed in 2/3 of the Fe–Fe pairs at 5.46 Å and all at 5.92 Å", "energy_meV_per_magnetic_atom": -0.1}, {"order": "spins opposed in 2/3 of the Fe–Fe pairs at 5.46 Å and none at 5.92 Å", "energy_meV_per_magnetic_atom": -0.1}, {"order": "spins opposed in 1/3 of the Fe–Fe pairs at 5.46 Å and all at 5.92 Å", "energy_meV_per_magnetic_atom": -0.1}, {"order": "parallel spins", "energy_meV_per_magnetic_atom": 0}]}, "ground_state": {"method": "r²SCAN+U", "program": "dft", "energy_above_hull_meV_per_atom": 119}, "notes_on_the_results": {"notes": ["By their coarse meshes of k-points, the list's energies can be several meV off.", "The lowest orders that were compared lie within 1 meV per magnetic atom of each other, so in this method the crystal would order only below about 10 K, if at all, unless other pairs of spins couple more strongly.", "The magnetic order is undecided, since the lowest states are too close to rank with confidence. One of them has opposed spins and no net moment, and the values are for another.", "No state is clearly lower than this one, of those found from seven collinear starts. The list's distances and energies, per Fe, are from rougher runs with fewer k-points, on the structure relaxed from parallel spins. With the full k-points, and relaxed only where that promised a gain, the best other state lies 0.1 meV per Fe lower. That is so slight that parallel spins are shown by convention. The list leaves out further states, from 0.0 up.", "The electrons with a U may settle in several states, and this is the lowest that a search found in this cell."]}}